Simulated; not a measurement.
{"step": "HfNI3* + H* → HfNI2* + HI*", "face": "HfN(100)", "about": "Part of a network of reactions for the thermal atomic layer deposition of HfN on itself. The slab was cut from the crystal at rev-vdW-DF2's lattice (a = 4.529 Å), and is 6.9 Å thick, with its lowest 50% of atoms held and Hf and N outermost. In rev-vdW-DF2 it had the lowest surface energy of 6 endings with the film's own formula, of 6 low-index faces that aren't polar, each in its smallest cell. In rev-vdW-DF2's tests of this slab with Cl, CO and an adatom, a finer k-mesh than the energies' moved an energy of adsorption by up to 0.02 eV (1.1%), a wider cell (where the site was the same) by 0.01 eV (0.6%), and more held layers by 0.07 eV (3.0%), where the percentages are of those energies' mean size. Its low work function can bring the program's warning of density in the vacuum, but 7.5 Å more vacuum moved the energies of NH₃, NH₂ and Br by at most 0.001 eV (0.1% of their binding). Vibrations are taken on a rigid slab, so by the reduced mass the stretch of a bond to one of its N, other than H's, can be a quarter or more too low.", "method": "Plane-wave PAW DFT in our DFT code. rev-vdW-DF2 made the structures and vibrations, from starts that learned potentials proposed, and r²SCAN+rVV10, optB88-vdW and RPBE are single points on those structures. optB88-vdW is close kin to rev-vdW-DF2, so their agreement shows little, and RPBE has no dispersion, so it binds large fragments too weakly. A star marks what is adsorbed. Each fragment is alone in its cell on a clean face, where a film that grows is crowded and rough. Energies are electronic, with no zero-point energy unless they say so. The slab is Hf40N40, with its lowest 40 atoms held, in a cell of 1.03 nm² by 25 Å, with a dipole correction. Its k-mesh is 2×2 shifted for structures and 3×3 for energies, which are extrapolated from a Gaussian smearing of 0.2 eV. Each energy had a search for lower electronic states. rev-vdW-DF2's also tested for a magnet, and the other methods have spin only where it found one. Wavenumbers are with the slab held still, so by the reduced mass the stretch of a bond to one of its atoms is too low, by up to about half where that atom is much the lighter. Reactants and products are each at their lowest found, and apart, from runs that aren't among those timed here. Atoms count as bonded within 1.22 times the sum of their covalent radii plus 0.1 Å, and hollows of different stacking aren't told apart.", "search": "The learned potential PET-MAD began 18 scans and 40 guesses with the bonds half made, and refined the lowest, which it also tried at 24 other places. Another learned potential climbed from 32 copies of the lowest tops. DFT tried 1 of the lowest paths, and a lower one may exist. Moves between sites and conformers are taken to be faster than the step. One calculator jumped between all these structures, which is the likely cause of any warning on its trajectory's energy.", "known_errors": ["Against 15 barriers of small molecules on Ru, Rh, Ir and NiAl, derived from measurements (three are those of functionals that match molecular beams, one of them RPBE), the mean absolute error was 0.41 eV (46% of the mean size) in rev-vdW-DF2, 0.50 (55%) in r²SCAN+rVV10, 0.35 (39%) in optB88-vdW and 0.16 (18%) in RPBE. On average rev-vdW-DF2 put the 7 from the gas 0.56 eV (77%) too low, the 5 splittings on the surface 0.29 eV (31%) too low and the 3 recombinations 0.28 eV (22%) too high. In rev-vdW-DF2, 29 differences between them of over 0.2 eV (0.87 on average) were 58% off, and 86% had the right sign. So rev-vdW-DF2 missed our pass mark (0.2 eV and 25%, with differences under 50% off and 85% right in sign). RPBE met it. Trends between faces are barely tested. No measured case had a halogen, a precursor or a large ligand, or was on Mo or a silicide.", "In all 26 whole reactions that were checked against tabulated enthalpies (of metal halides, carbonyls and RuO₄), all four methods put the way from the gaseous precursor to the film too far uphill, by a mean 1.6 to 1.9 eV a molecule (47% to 57% of the mean size). Their spread doesn't show this error, and how it's shared among the steps is unknown.", "A random 162 steps were searched again on PET-MAD alone, about three times as hard and from another seed. In rev-vdW-DF2 its top was over 0.1 eV lower (about 14% of a typical barrier) in 24, and that much higher in 11. Only 10 of the lower ones were converged saddles that lead to the products, and those were at most 0.5 eV lower.", "As a test of the program alone, VASP made r²SCAN+rVV10 single points on the same structures for 1099 steps of smaller fragments without spin. Its barriers differed from our DFT code's by a mean 0.004 eV (0.6% of their mean size), and by at most 0.03."], "outcome": "On the lowest proposed path DFT couldn't converge this step's saddle, so the barrier is only an estimate, which may be too high or too low. The top is no stationary point: DFT relaxed it with its reacting coordinates held where PET-MAD's path was highest, and with springs on any other bond within the adsorbate that was about to part. ", "in_rev-vdW-DF2": {"apart": {"HfNI3*": "Hf to 4 Hf and 1 N; I to 1 Hf (×3); N to 1 Hf", "H*": "H to 1 Hf", "HfNI2*": "Hf to 4 Hf and 1 N; I to 1 Hf (×2); N to 1 Hf"}, "at_the_top": {"bonds_to_the_slab_Å": {"Hf1–N(s)": [2.15], "Hf1–Hf(s)": [3.0, 3.28, 3.29, 3.46], "I2–Hf(s)": [3.06], "I3–Hf(s)": [2.94], "I4–Hf(s)": [3.04], "N5–Hf(s)": [2.0], "H6–Hf(s)": [2.15, 2.3]}, "own_bonds_Å": {"Hf1–I2": 2.85, "Hf1–I4": 2.85, "Hf1–N5": 1.86, "I3–H6": 1.75}, "bader_charge_e": -1.26, "bader_charges_e": {"Hf1": 1.75, "I2": -0.61, "I3": -0.2, "I4": -0.6, "N5": -1.36, "H6": -0.24}, "work_function_eV": {"clean": 2.87, "with_it": 3.87}, "d_band_centre_of_the_bonded_atoms_when_clean_eV": 1.44, "largest_move_of_a_slab_atom_Å": 0.32, "wavenumbers_cm-1": "68i 53i 34 40 47 74 81 98 105 116 167 169 234 291 405 590 771 1218", "structure_Å": "Hf1 0.00 0.00 2.24; I2 2.67 -0.68 2.97; I3 0.31 4.92 2.88; I4 -2.34 1.47 2.95; N5 -0.79 -1.68 2.14; H6 0.55 3.80 1.56; Hf(s) -1.99 1.23 -0.05; Hf(s) -0.93 -1.94 0.16; Hf(s) 1.14 2.29 -0.08; Hf(s) 2.21 -0.82 -0.05; N(s) 0.10 0.18 0.10; Hf(s) 0.13 5.17 -0.04"}}, "notes": ["HI* has no energy, as it relaxed to H* + I*."], "doubts": ["Some of these results are doubtful; see the notes after them."], "notes_on_the_results": {"doubts": ["No minimum was found for HI on this face, so the barrier leaves out the products. With HI as a gas they lie 3.16 eV above the reactants in rev-vdW-DF2, and 0.73 eV above this top, so freeing it takes at least that much more."]}, "run_times": ["a search for a fragment's poses with the learned potential PET-MAD (85 atoms): 443 s on 16 vCPUs (AMD EPYC).", "a search for a step's saddles with the learned potential PET-MAD (86 atoms): 1,253 s on 16 vCPUs (Intel Xeon).", "rev-vdW-DF2 search for a saddle and its ends in our DFT code, with the learned potential PET-MAD choosing the steps (86 atoms): 3,599 s on 16 vCPUs (AMD EPYC).", "rev-vdW-DF2 relaxation of a slab in our DFT code (80 atoms): 41 s on 16 vCPUs (AMD EPYC).", "rev-vdW-DF2 single point on a slab in our DFT code, with a search for lower electronic states, 3 runs (80 to 86 atoms): 50 to 746 s each on 16 vCPUs (AMD EPYC, Intel Xeon).", "r²SCAN+rVV10 single point on a slab in our DFT code, with a search for lower electronic states, 2 runs (80 to 86 atoms): 185 to 402 s each on 16 vCPUs (AMD EPYC, Intel Xeon).", "optB88-vdW single point on a slab in our DFT code, with a search for lower electronic states, 2 runs (80 to 86 atoms): 68 to 89 s each on 16 vCPUs (AMD EPYC).", "RPBE single point on a slab in our DFT code, with a search for lower electronic states, 2 runs (80 to 86 atoms): 60 to 115 s each on 16 vCPUs (AMD EPYC, Intel Xeon).", "searches for saddles and their ends with a learned potential, and not DFT (86 atoms): 23 s on one shared H100.", "rev-vdW-DF2 force constants of an adsorbate by finite differences in our DFT code (86 atoms): 1,718 s on 16 vCPUs (Intel Xeon)."]}